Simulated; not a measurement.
{"formula": "Ca4BiNSe", "space_group": "Cmcm", "property": "refractive index and optical absorption", "method": {"name": "r²SCAN+rVV10 by independent particles, moved to HSE06's gap, without excitons, local fields, phonons or spin–orbit coupling", "program": "dft", "known_error": "In our tests on 54 crystals with direct gaps over 1.2 eV, it missed the refractive index measured below the gap by 3% on average, while Abbe numbers were about a quarter too high, and absorption near the edge was often only half the measured."}, "notes": ["If p, d or f levels of Bi form a band edge, spin–orbit coupling mixes them, which can brighten a weak or forbidden transition, though not one that parity forbids, and can shrink the spread between polarisations.", "The onsets share the error of HSE06's gap. In our tests on 56 compounds of Tl, Pb or Bi, HSE06 without spin–orbit coupling missed the measured gap by 0.5 eV on average, and was usually too wide.", "Coordinates of k are in the reciprocal axes of the conventional cell.", "The remaining notes are on the crystal's structure and ground state.", "Without spin–orbit coupling, the gap in r²SCAN+rVV10 of a compound of Pb, Bi or Po can be far wider than the real one, as it is in PbTe and Bi₂Te₃.", "With spin–orbit coupling a gap in r²SCAN+rVV10 is usually too narrow, so it needn't be nearer the real one than the gap without."], "caution": "Some of these results are doubtful; see the notes after them.", "structure": {"cell": {"a": 6.67, "b": 15.609, "c": 6.694}, "sites": [["Ca", "4c", 0, 0.0895, 0.25], ["Ca", "4c", 0, 0.4051, 0.25], ["Ca", "8d", 0.25, 0.25, 0], ["Bi", "4c", 0, 0.6046, 0.25], ["N", "4c", 0, 0.247, 0.25], ["Se", "4c", 0, 0.8877, 0.25]], "relaxed_in": "r²SCAN+rVV10", "starting_structure": "a calculated one from the Alexandria database"}, "values": {"refractive_index_at_long_wavelengths": 2.66, "electronic_permittivity": 7.06, "refractive_index_at_589_nm": 3.12, "refractive_index_at_589_nm_by_polarisation": {"along a": 3.2, "along b": 2.98, "along c": 3.18}, "birefringence_at_long_wavelengths": 0.078, "birefringence_at_589_nm": 0.223, "abbe_number": null, "onset_of_direct_absorption_at_1_per_μm_eV": 1.83, "onset_above_band_gap_eV": 0.32, "onset_of_direct_absorption_at_10_per_μm_eV": 2.67, "direct_absorption_at_589_nm_per_μm": 4.3, "efficiency_of_an_ideal_solar_cell_0.5_μm_thick_by_direct_absorption_percent": 20.6}, "ground_state": {"method": "r²SCAN+rVV10", "program": "dft", "energy_above_hull_meV_per_atom": 92, "magnetic_order": "none"}, "notes_on_the_results": {"notes": ["Every transition is moved up by 0.36 eV, which makes the least direct gap 1.78 eV, as in HSE06. The band gap in HSE06 is 1.52 eV, and without phonons nothing is absorbed between the two.", "The transition across r²SCAN+rVV10's least direct gap, at the zone-boundary point k = (0, 1, 0), is weak: its Kane energy 2|p|²/m is 0.65 eV, as a mean over polarisations (0.00 along a, 0.00 along b and 1.9 along c). The first transition at that point whose mean Kane energy is 1 eV or more lies 0.60 eV higher.", "Some polarisation reaches 1 per μm at 1.79 eV, and at 2.06 eV all of them do, a spread of 0.26 eV. By axis, it is first reached at 1.83 eV along a, 2.06 eV along b and 1.79 eV along c.", "Up to 9 eV, the mean ε₂, smoothed by 0.1 eV, has peaks of 9.4 at 3.9 eV and 9.7 at 4.9 eV.", "Light of 589 nm lies above the direct gap, so the index there is the real part of a complex one, which we haven't tested and which can change fast with the wavelength. The mean index rises by 0.1436 from 656 to 486 nm, for an Abbe number of 14.8, which doesn't count, since the crystal absorbs at or near those wavelengths.", "Sunlight (AM1.5G) offers 28.5 mA/cm² above the band gap of 1.52 eV, of which a film 500 nm thick on a mirror, with no reflection at its front, absorbs 18.6 by direct transitions. With only the radiative loss of a perfect absorber with that gap, a film's efficiency would be 20.6%.", "Spin–orbit coupling, which is left out, narrows the least direct gap by 0.41 eV, and may move the onsets by as much. The absorption at 589 nm could then be much stronger. A solar cell's efficiency could be far from this one."]}, "run_times": {"this_property": ["HSE06 single point (14 atoms, 48 k-points): 21 s on 16 vCPUs (AMD EPYC).", "r²SCAN+rVV10 single point with independent-particle optics (14 atoms, 75 k-points, 180 bands, k·p interpolation between the k-points): 71 s on 4 vCPUs (AMD EPYC).", "r²SCAN+rVV10 single point with independent-particle optics (14 atoms, 75 k-points, 1 k-point for the optics, 62 empty bands): 35 s on 4 vCPUs (AMD EPYC).", "Together these used 13 vCPU-minutes."]}}